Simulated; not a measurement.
{"formula": "Na2CuP2O7", "space_group": "C2/c", "property": "electronic permittivity and Born charges", "method": {"name": "HSE06 perturbation theory, with the ions held, on the structure from r²SCAN, in its magnetic order", "program": "dft", "known_error": "In our tests of HSE06 on 15 magnetic insulators, beside four in which it gave no value or didn't finish, the electronic permittivity was typically 6% from the measured one, and no crystal's mean error was much over 10%, except in two compounds of Eu, whose values were 20 and 51% too high."}, "notes": ["The indices and the reflectance, at normal incidence, hold well below the gap and above the vibrations, and the polarisability is by Clausius and Mossotti's relation. A single permittivity is a mean over directions, and the single index and the reflectance follow from the mean electronic permittivity. The principal indices are listed lowest first, and the birefringence is their spread.", "Tensors have x along a and y in the plane of a and b, and a Born tensor is that of the atom at its site's listed position, with a row for each direction of the field. An element's sites are numbered in the structure's order.", "The structure's stability wasn't tested in HSE06.", "The remaining notes are on the crystal's structure and ground state.", "r²SCAN can choose the wrong magnetic order, or give one to a crystal that really has none."], "caution": "The crystal's structure or ground state is in some doubt; see the notes after the results.", "values": {"electronic_permittivity": 2.44, "refractive_index": 1.56, "principal_refractive_indices": [1.558, 1.56, 1.572], "birefringence": 0.015, "reflectance_below_the_gap": 0.048, "electronic_polarisability_Å3_per_formula_unit": 11.8, "electronic_permittivity_tensor": [[2.45, 0, 0.02], [0, 2.43, 0], [0.02, 0, 2.44]], "born_charges_e": [{"site": "Na", "mean": 1.14, "tensor": [[1.22, -0.05, 0.06], [0.01, 1.09, -0.07], [0.08, -0.07, 1.11]]}, {"site": "Cu", "mean": 1.82, "tensor": [[1.66, 0.53, 0.13], [0.39, 2.03, -0.68], [0.1, -0.93, 1.76]]}, {"site": "P", "mean": 3.3, "tensor": [[3.36, 0.15, -0.16], [0.21, 3.01, 0.03], [-0.14, 0.13, 3.53]]}, {"site": "O1", "mean": -1.55, "tensor": [[-2.09, 0, -0.61], [0, -1.24, 0], [-0.64, 0, -1.33]]}, {"site": "O2", "mean": -1.51, "tensor": [[-1.47, -0.51, 0.38], [-0.54, -1.38, 0.37], [0.39, 0.5, -1.68]]}, {"site": "O3", "mean": -1.54, "tensor": [[-1.24, 0.16, 0.1], [0.08, -1.51, -0.69], [0.1, -0.78, -1.87]]}, {"site": "O4", "mean": -1.52, "tensor": [[-1.66, 0.55, -0.14], [0.55, -1.6, 0.18], [-0.17, 0.24, -1.31]]}]}, "structure": {"cell": {"a": 14.594, "b": 5.749, "c": 7.984, "beta": 114.61}, "sites": [["Na", "8f", 0.2289, 0.1397, 0.2984], ["Cu", "4a", 0, 0, 0], ["P", "8f", 0.1052, 0.342, 0.8443], ["O", "4e", 0, 0.5179, 0.25], ["O", "8f", 0.1015, 0.2159, 0.0101], ["O", "8f", 0.1086, 0.1687, 0.6996], ["O", "8f", 0.1892, 0.4848, 0.3985]], "relaxed_in": "r²SCAN", "starting_structure": "a measured one from the Crystallography Open Database"}, "ground_state": {"method": "r²SCAN", "program": "dft", "energy_above_hull_meV_per_atom": 0, "magnetic_order": "antiferromagnetic"}, "notes_on_the_results": {"notes": ["The remaining notes are on the crystal's structure and ground state.", "Without a U, the gap in r²SCAN of a compound with moments on an open d shell can be several times too narrow."]}, "run_times": {"this_property": ["HSE06 single point (24 atoms, 16 k-points, spin-polarised): 38 s on 16 vCPUs (AMD EPYC).", "HSE06 DFPT permittivity and Born charges with their ground state (24 atoms, 16 k-points, further k-points of its own for the field's response, spin-polarised): 5.9 min on 32 vCPUs (AMD EPYC).", "Together these used 3.3 vCPU-hours."]}}